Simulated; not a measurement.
{"formula": "Sc3Ni20B6", "space_group": "Fm-3m", "property": "vacancy", "of": {"defect": "B vacancy", "charge": 0}, "method": {"name": "r²SCAN supercell, relaxed in a fixed cell", "program": "dft", "known_error": "In 25 pure metals the vacancy's energy was 0.3 eV from the measured one on average and up to 1.1 eV off; no alloy or metallic compound was checked, and of magnetic compounds only two oxides, whose O vacancies were 0.3 and 0.9 eV too high."}, "notes": ["It is in a supercell of 116 atoms that repeats every 10.5 Å.", "In the compound the chemical potential of B is at most its element's, and wherever it is lower, the vacancy costs less by as much."], "values": {"formation_energy_with_its_atom_put_in_its_element_eV": 2.23, "the_same_with_no_atom_moved_eV": 2.28, "element_as": "α-rhombohedral B (space group R-3m)", "change_of_net_moment_muB": 0.0}, "structure": {"cell": {"a": 10.541}, "sites": [["Sc", "4a", 0, 0, 0], ["Sc", "8c", 0.25, 0.25, 0.25], ["Ni", "32f", 0.3858, 0.3858, 0.3858], ["Ni", "48h", 0, 0.1717, 0.1717], ["B", "24e", 0.2677, 0, 0]], "relaxed_in": "r²SCAN", "starting_structure": "a calculated one from the Materials Project"}, "ground_state": {"method": "r²SCAN", "program": "dft", "energy_above_hull_meV_per_atom": 0, "magnetic_order": "none"}, "notes_on_the_results": {"notes": ["Relaxing moves the nearest atoms: 8 Ni by 0.02 Å inwards.", "A learned potential (PET-OMat) gave DFT its first guess, and found no other low minimum by pushing the atoms around this vacancy."]}, "run_times": {"this_property": ["Choice of a supercell: 1 s on 16 vCPUs (Intel Xeon).", "The learned potential PET-OMat, relaxations of a supercell with a vacancy (115 atoms, 1 defect position): 35 s on 16 vCPUs (Intel Xeon).", "r²SCAN relaxation in a fixed cell, 2 runs (3×3×3 k-mesh, 4 steps): 92 s (115 atoms) and 96 s (116 atoms) on 16 vCPUs (AMD EPYC).", "r²SCAN single point, 5 runs: from 13 s (29 atoms, 8×8×8 k-mesh) to 3.8 min (115 atoms, 128 k-points) on 16 vCPUs (AMD EPYC), summing to 12 min.", "r²SCAN single point (29 atoms, 108 k-points): 18 s on 4 vCPUs (AMD EPYC).", "Together these used 4.1 vCPU-hours.", "Its runs, timed or not, include those on the perfect crystal, but not any shared ones behind its element's energy."]}}